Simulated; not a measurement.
{"material": "amorphous SiO₂ on Ge₇Sn", "family": "amorphous insulators on silicon, germanium and other cubic channels", "design": {"channel": "Ge7Sn", "host": "Si", "guest": null, "share": 0.3, "nitrogen": 0}, "what": "one periodic stack of amorphous SiO₂ and Ge₇Sn(001), with two interfaces", "formula": "Sn12Ge76O114Si49", "method": "A stack is periodic, with two abrupt interfaces on Ge₇Sn(001), and has no native oxide, interlayer, hydrogen or fixed charge. The insulator has just enough extra anions to take the electrons of the faces' cut bonds. The channel is an unstrained, ordered cell of eight atoms, and not a random alloy. The insulator was melted and quenched between the faces by the learned potential PET-MAD, with every mass set to 25 u, under restraints that keep the channel whole, its back bonds free of anions, the anions apart and the film unpolarised. Then r²SCAN relaxed it for up to about eight steps at one k-point, with the channel's inner planes held, and lined up the two sides by the potentials at their atoms. The insulator's edges are medians over 6 cells of the glass alone, which PET-MAD quenched and r²SCAN relaxed. They are from PBE0 with 1/ε∞ of exact exchange, in one snapshot of PET-MAD's zero-point and 300 K vibrations. The channel's edges are HSE06's at r²SCAN's lattice, with the valence edge raised as spin–orbit coupling raises r²SCAN's. The code is our DFT code, but for the channel's lattice and spin–orbit shift and the glass's ε∞, which are VASP's.", "check_against_measurements": {"summary": "This method failed its check, against internal photoemission from one group on 12 channels and photoemission from seven groups on silicon. Between channels, a change in the insulator's conduction edge over the channel's valence edge was 0.68 eV off (root mean square), where 0.5 was allowed and predicting no change gives 0.70. A change of insulator was 0.69 eV off for electrons, against 0.64, and 0.87 for holes, against 0.92. Without silica, both were about twice as far off as predicting no change. Against internal photoemission, the conduction edges of insulators other than silica lay 0.5 eV too low on silicon, on average, and 0.5 eV too high on germanium. Barriers for holes were 0.7 eV too high on average, and Al₂O₃'s and HfO₂'s on silicon 0.9 to 2.3 eV too high. Nine of the alloy channels weren't compared, SiGe among them. The channel's gap, which the barrier for electrons subtracts, is unchecked, as are the density, the permittivity and the bonds.", "properties": {}}, "caveats": ["The potential feels no long-range field, and it sets where the ions near the interface end up, and so the interface's dipole. Melting eight pairs again in r²SCAN moved their mean barriers by up to 0.7 eV, and the standard errors leave that out.", "A stack has a gap if r²SCAN gives it over 0.3 eV at its one k-point. The others are averaged in, and the mean is unsound if they are the majority.", "By our own rule, a cell is partly crystallised if its cations' strongest Bragg peak is over half a perfect crystal's. Glassy ones have 0.15 to 0.4 of it, and some lie between.", "The hybrid's gaps of these glasses can miss those of real films by about 2 eV either way. Silica's is 9.9 eV against a measured 8.9 (Afanas'ev and Stesmans, 2000)."], "caution": "Some of these results are doubtful; see the notes after them.", "this_stack": {"electron_barrier_ev": 4.425, "hole_barrier_ev": 5.385, "r2scan_gap_at_one_k_point_ev": 0.702}, "mean_of_all_stacks": {"electron_barrier_ev": 4.811, "hole_barrier_ev": 5.0, "percent_with_a_gap": 50.0}, "partly_crystallised": false, "strongest_bragg_peak_of_the_cations": 0.205, "mean_atom_of_the_channel_faces": {"bonds_to_insulator_anions": 2.062, "bonds_to_insulator_cations": 0.0, "bonds_along_the_face": 0.0, "share_with_under_four_bonds": 0.125}, "largest_force_left_ev_angstrom": 0.091, "quench_ps": 13.8, "structure_from_learned_potential": {"lattice_angstrom": [[11.592, 0.0, 0.0], [0.0, 11.592, 0.0], [0.0, 0.0, 34.334]], "sites_fractional": [["Ge", 0.007, 0.958, 0.4343], ["Ge", 0.2729, 0.2774, 0.414], ["Ge", 0.9849, 0.519, 0.4021], ["Ge", 0.3314, 0.8948, 0.468], ["Ge", 0.5364, 0.0039, 0.4194], ["Ge", 0.683, 0.2508, 0.4298], ["Ge", 0.4634, 0.5079, 0.4288], ["Ge", 0.668, 0.7262, 0.4454], ["Ge", 0.1247, 0.3786, 0.3737], ["Sn", 0.3803, 0.1132, 0.3769], ["Ge", 0.1463, 0.844, 0.3833], ["Sn", 0.3357, 0.6616, 0.386], ["Ge", 0.5963, 0.3883, 0.3805], ["Sn", 0.8714, 0.1275, 0.3934], ["Ge", 0.6413, 0.8626, 0.3774], ["Sn", 0.8277, 0.6672, 0.3801], ["Ge", 0.9973, 0.2452, 0.3394], ["Ge", 0.239, 0.9871, 0.3377], ["Ge", 0.0003, 0.7527, 0.3381], ["Ge", 0.2514, 0.5047, 0.3368], ["Ge", 0.5024, 0.2527, 0.3357], ["Ge", 0.755, 0.0028, 0.3394], ["Ge", 0.4978, 0.7517, 0.3389], ["Ge", 0.7396, 0.4961, 0.339], ["Ge", 0.125, 0.125, 0.2968], ["Ge", 0.375, 0.375, 0.2968], ["Ge", 0.125, 0.625, 0.2968], ["Ge", 0.375, 0.875, 0.2968], ["Ge", 0.625, 0.125, 0.2968], ["Ge", 0.875, 0.375, 0.2968], ["Ge", 0.625, 0.625, 0.2968], ["Ge", 0.875, 0.875, 0.2968], ["Ge", 0.0041, 0.9959, 0.256], ["Ge", 0.2459, 0.2541, 0.256], ["Ge", 0.0041, 0.4959, 0.256], ["Ge", 0.2459, 0.7541, 0.256], ["Ge", 0.5041, 0.9959, 0.256], ["Ge", 0.7459, 0.2541, 0.256], ["Ge", 0.5041, 0.4959, 0.256], ["Ge", 0.7459, 0.7541, 0.256], ["Ge", 0.125, 0.375, 0.2124], ["Sn", 0.375, 0.125, 0.2124], ["Ge", 0.125, 0.875, 0.2124], ["Sn", 0.375, 0.625, 0.2124], ["Ge", 0.625, 0.375, 0.2124], ["Sn", 0.875, 0.125, 0.2124], ["Ge", 0.625, 0.875, 0.2124], ["Sn", 0.875, 0.625, 0.2124], ["Ge", 0.0041, 0.2541, 0.1688], ["Ge", 0.2459, 0.9959, 0.1688], ["Ge", 0.0041, 0.7541, 0.1688], ["Ge", 0.2459, 0.4959, 0.1688], ["Ge", 0.5041, 0.2541, 0.1688], ["Ge", 0.7459, 0.9959, 0.1688], ["Ge", 0.5041, 0.7541, 0.1688], ["Ge", 0.7459, 0.4959, 0.1688], ["Ge", 0.125, 0.125, 0.128], ["Ge", 0.375, 0.375, 0.128], ["Ge", 0.125, 0.625, 0.128], ["Ge", 0.375, 0.875, 0.128], ["Ge", 0.625, 0.125, 0.128], ["Ge", 0.875, 0.375, 0.128], ["Ge", 0.625, 0.625, 0.128], ["Ge", 0.875, 0.875, 0.128], ["Ge", 0.0102, 0.9907, 0.0879], ["Ge", 0.245, 0.2584, 0.0865], ["Ge", 0.9998, 0.5004, 0.0872], ["Ge", 0.2601, 0.7399, 0.0902], ["Ge", 0.4984, 0.0083, 0.0845], ["Ge", 0.7619, 0.2359, 0.0887], ["Ge", 0.5149, 0.485, 0.0862], ["Ge", 0.741, 0.7567, 0.0875], ["Ge", 0.152, 0.4101, 0.0479], ["Sn", 0.3594, 0.1302, 0.0361], ["Ge", 0.1381, 0.8619, 0.0512], ["Sn", 0.3896, 0.621, 0.0433], ["Ge", 0.6424, 0.3525, 0.0473], ["Sn", 0.9003, 0.1224, 0.0403], ["Ge", 0.6374, 0.8907, 0.0447], ["Sn", 0.8568, 0.6192, 0.0423], ["Ge", 0.0302, 0.2848, 0.0092], ["Ge", 0.2483, 0.9573, 0.9989], ["Ge", 0.0182, 0.7391, 0.0104], ["Ge", 0.2441, 0.5738, 0.988], ["Ge", 0.5338, 0.2327, 0.0001], ["Ge", 0.8066, 0.9553, 0.9965], ["Ge", 0.4889, 0.7952, 0.0064], ["Ge", 0.7862, 0.4389, 0.0018], ["Si", 0.5619, 0.3202, 0.7789], ["Si", 0.2361, 0.1197, 0.7422], ["Si", 0.3624, 0.5208, 0.6601], ["Si", 0.2055, 0.3161, 0.5468], ["Si", 0.8373, 0.2242, 0.8854], ["O", 0.3694, 0.3975, 0.6392], ["O", 0.9055, 0.9702, 0.7319], ["O", 0.9217, 0.8939, 0.8521], ["O", 0.2757, 0.4393, 0.9653], ["Si", 0.4997, 0.5483, 0.7329], ["O", 0.5051, 0.0014, 0.6615], ["O", 0.7593, 0.9763, 0.9482], ["O", 0.918, 0.2929, 0.578], ["O", 0.9166, 0.8802, 0.5342], ["Si", 0.9706, 0.7707, 0.8673], ["O", 0.7346, 0.1819, 0.9144], ["O", 0.7253, 0.6757, 0.5764], ["O", 0.5521, 0.8172, 0.7023], ["Si", 0.1617, 0.9738, 0.8071], ["Si", 0.3314, 0.6574, 0.9087], ["O", 0.3841, 0.5972, 0.7533], ["O", 0.3485, 0.6168, 0.6269], ["Si", 0.6337, 0.7843, 0.5779], ["O", 0.2505, 0.5289, 0.6878], ["O", 0.1621, 0.9295, 0.9564], ["Si", 0.5158, 0.8626, 0.6592], ["O", 0.2363, 0.8732, 0.8262], ["Si", 0.3375, 0.5139, 0.506], ["O", 0.5398, 0.8323, 0.7816], ["Si", 0.9808, 0.4181, 0.5814], ["O", 0.1712, 0.2927, 0.6533], ["O", 0.7735, 0.183, 0.6195], ["Si", 0.9696, 0.0195, 0.8644], ["O", 0.9277, 0.8452, 0.4596], ["O", 0.3066, 0.4326, 0.7982], ["O", 0.0868, 0.0426, 0.8399], ["O", 0.7627, 0.912, 0.6769], ["O", 0.8983, 0.4263, 0.4336], ["O", 0.2427, 0.2548, 0.7548], ["O", 0.8667, 0.6818, 0.8665], ["Si", 0.1307, 0.5429, 0.711], ["Si", 0.302, 0.748, 0.6251], ["Si", 0.6586, 0.1576, 0.7226], ["Si", 0.5965, 0.4246, 0.94], ["O", 0.3035, 0.5268, 0.8948], ["O", 0.5737, 0.7686, 0.9647], ["Si", 0.0995, 0.5977, 0.4779], ["O", 0.8368, 0.9151, 0.6037], ["Si", 0.1219, 0.1693, 0.4794], ["O", 0.7108, 0.4971, 0.526], ["O", 0.3454, 0.3053, 0.9032], ["Si", 0.7273, 0.3623, 0.5135], ["O", 0.2375, 0.1852, 0.454], ["O", 0.6012, 0.6373, 0.7442], ["O", 0.0606, 0.6552, 0.6967], ["Si", 0.7742, 0.9322, 0.7236], ["O", 0.483, 0.9213, 0.4591], ["Si", 0.8528, 0.1703, 0.6584], ["O", 0.9137, 0.3656, 0.9899], ["Si", 0.8724, 0.9216, 0.6478], ["O", 0.0234, 0.7898, 0.9112], ["O", 0.1037, 0.404, 0.5599], ["Si", 0.8059, 0.2093, 0.5744], ["O", 0.8273, 0.0853, 0.5527], ["O", 0.9011, 0.5252, 0.5664], ["O", 0.6571, 0.3254, 0.4751], ["O", 0.3834, 0.8928, 0.9882], ["Si", 0.4985, 0.0115, 0.8697], ["O", 0.0983, 0.627, 0.987], ["O", 0.0963, 0.2203, 0.9679], ["O", 0.951, 0.8678, 0.9777], ["O", 0.0297, 0.2626, 0.4623], ["O", 0.9554, 0.813, 0.6548], ["O", 0.1074, 0.8771, 0.7037], ["O", 0.7053, 0.2789, 0.5512], ["Si", 0.6684, 0.0793, 0.9371], ["Si", 0.9371, 0.7807, 0.5018], ["O", 0.3572, 0.5942, 0.544], ["Si", 0.0864, 0.251, 0.9217], ["O", 0.1763, 0.163, 0.8997], ["O", 0.3702, 0.1764, 0.6457], ["O", 0.5641, 0.0294, 0.9112], ["Si", 0.0496, 0.3577, 0.6616], ["O", 0.0552, 0.4293, 0.7019], ["Si", 0.2939, 0.2834, 0.6306], ["O", 0.3838, 0.8219, 0.6533], ["O", 0.9481, 0.2663, 0.6653], ["O", 0.4439, 0.2507, 0.7882], ["O", 0.7922, 0.3373, 0.8628], ["O", 0.5196, 0.3238, 0.9594], ["O", 0.5966, 0.8193, 0.6227], ["O", 0.352, 0.794, 0.5058], ["Si", 0.3853, 0.7309, 0.5457], ["O", 0.1511, 0.2047, 0.5241], ["O", 0.5421, 0.5473, 0.954], ["O", 0.594, 0.6061, 0.4271], ["O", 0.4654, 0.685, 0.9006], ["O", 0.6606, 0.2395, 0.7604], ["O", 0.2516, 0.7442, 0.8852], ["O", 0.2728, 0.6488, 0.8158], ["O", 0.2956, 0.3869, 0.52], ["Si", 0.0442, 0.9641, 0.7335], ["O", 0.9535, 0.2525, 0.909], ["O", 0.3357, 0.0792, 0.7123], ["O", 0.7296, 0.4283, 0.9545], ["O", 0.0347, 0.48, 0.4914], ["Si", 0.7949, 0.5943, 0.5455], ["O", 0.6695, 0.7786, 0.841], ["O", 0.0707, 0.0392, 0.4744], ["O", 0.1589, 0.5556, 0.7568], ["O", 0.26, 0.2439, 0.8338], ["O", 0.1331, 0.3798, 0.9114], ["Si", 0.8175, 0.9467, 0.5589], ["O", 0.679, 0.0261, 0.7373], ["O", 0.6896, 0.8913, 0.5526], ["O", 0.0136, 0.4446, 0.6265], ["O", 0.1713, 0.7611, 0.6401], ["O", 0.5208, 0.7456, 0.5547], ["Si", 0.2944, 0.1994, 0.8767], ["O", 0.1065, 0.0888, 0.7271], ["O", 0.5341, 0.4236, 0.7491], ["Si", 0.0761, 0.7749, 0.6737], ["Si", 0.2789, 0.5581, 0.7808], ["Si", 0.5707, 0.8682, 0.8261], ["Si", 0.6784, 0.4161, 0.8554], ["O", 0.9934, 0.011, 0.912], ["Si", 0.9578, 0.3777, 0.4728], ["Si", 0.2675, 0.4131, 0.9185], ["O", 0.6071, 0.3656, 0.8199], ["O", 0.7051, 0.5488, 0.8447], ["O", 0.6877, 0.6708, 0.9094], ["O", 0.6158, 0.1166, 0.4424], ["Si", 0.435, 0.1085, 0.6801], ["O", 0.5962, 0.4125, 0.8936], ["O", 0.8628, 0.341, 0.504], ["O", 0.0596, 0.7102, 0.5033], ["O", 0.6258, 0.1221, 0.9804], ["O", 0.3107, 0.7892, 0.5806], ["O", 0.9252, 0.0495, 0.6559], ["Si", 0.0356, 0.9031, 0.9385], ["O", 0.4547, 0.5201, 0.4807], ["O", 0.874, 0.118, 0.8569], ["O", 0.2352, 0.5763, 0.4811], ["O", 0.3881, 0.0966, 0.8717], ["O", 0.7657, 0.1829, 0.6943], ["O", 0.3067, 0.6739, 0.9547], ["O", 0.0709, 0.9183, 0.7769], ["O", 0.5353, 0.1821, 0.7018], ["O", 0.4767, 0.5421, 0.6864], ["O", 0.5963, 0.0093, 0.8338], ["Si", 0.2086, 0.7452, 0.8409], ["Si", 0.6048, 0.7761, 0.7437], ["Si", 0.5668, 0.67, 0.932], ["O", 0.0713, 0.7212, 0.84], ["O", 0.4642, 0.8774, 0.8584], ["Si", 0.3123, 0.2949, 0.7938], ["O", 0.253, 0.0514, 0.7834], ["O", 0.3666, 0.3802, 0.433], ["O", 0.7397, 0.8149, 0.7461], ["Si", 0.7289, 0.6726, 0.8642], ["O", 0.2709, 0.2666, 0.5848], ["O", 0.067, 0.6174, 0.4326], ["O", 0.8413, 0.6787, 0.5103]]}, "structure_after_r2scan": {"lattice_angstrom": [[11.592, 0.0, 0.0], [0.0, 11.592, 0.0], [0.0, 0.0, 34.334]], "sites_fractional": [["Ge", 0.011, 0.957, 0.4346], ["Ge", 0.2698, 0.2775, 0.414], ["Ge", 0.9803, 0.5262, 0.4039], ["Ge", 0.3339, 0.9046, 0.473], ["Ge", 0.5357, 0.9995, 0.4185], ["Ge", 0.6864, 0.2448, 0.4297], ["Ge", 0.4642, 0.5063, 0.4283], ["Ge", 0.6578, 0.731, 0.4507], ["Ge", 0.1206, 0.3834, 0.3738], ["Sn", 0.3794, 0.1138, 0.3757], ["Ge", 0.1459, 0.8446, 0.3834], ["Sn", 0.337, 0.6597, 0.3862], ["Ge", 0.6011, 0.3888, 0.3814], ["Sn", 0.8737, 0.124, 0.3932], ["Ge", 0.6423, 0.8622, 0.3744], ["Sn", 0.8256, 0.6733, 0.3791], ["Ge", 0.9971, 0.246, 0.3395], ["Ge", 0.2383, 0.986, 0.3374], ["Ge", 0.0004, 0.7543, 0.3379], ["Ge", 0.252, 0.5054, 0.3368], ["Ge", 0.5049, 0.2547, 0.3362], ["Ge", 0.7562, 0.0038, 0.3385], ["Ge", 0.4963, 0.7481, 0.3384], ["Ge", 0.7406, 0.4984, 0.3389], ["Ge", 0.125, 0.125, 0.2968], ["Ge", 0.375, 0.375, 0.2968], ["Ge", 0.125, 0.625, 0.2968], ["Ge", 0.375, 0.875, 0.2968], ["Ge", 0.625, 0.125, 0.2968], ["Ge", 0.875, 0.375, 0.2968], ["Ge", 0.625, 0.625, 0.2968], ["Ge", 0.875, 0.875, 0.2968], ["Ge", 0.0041, 0.9959, 0.256], ["Ge", 0.2459, 0.2541, 0.256], ["Ge", 0.0041, 0.4959, 0.256], ["Ge", 0.2459, 0.7541, 0.256], ["Ge", 0.5041, 0.9959, 0.256], ["Ge", 0.7459, 0.2541, 0.256], ["Ge", 0.5041, 0.4959, 0.256], ["Ge", 0.7459, 0.7541, 0.256], ["Ge", 0.125, 0.375, 0.2124], ["Sn", 0.375, 0.125, 0.2124], ["Ge", 0.125, 0.875, 0.2124], ["Sn", 0.375, 0.625, 0.2124], ["Ge", 0.625, 0.375, 0.2124], ["Sn", 0.875, 0.125, 0.2124], ["Ge", 0.625, 0.875, 0.2124], ["Sn", 0.875, 0.625, 0.2124], ["Ge", 0.0041, 0.2541, 0.1688], ["Ge", 0.2459, 0.9959, 0.1688], ["Ge", 0.0041, 0.7541, 0.1688], ["Ge", 0.2459, 0.4959, 0.1688], ["Ge", 0.5041, 0.2541, 0.1688], ["Ge", 0.7459, 0.9959, 0.1688], ["Ge", 0.5041, 0.7541, 0.1688], ["Ge", 0.7459, 0.4959, 0.1688], ["Ge", 0.125, 0.125, 0.128], ["Ge", 0.375, 0.375, 0.128], ["Ge", 0.125, 0.625, 0.128], ["Ge", 0.375, 0.875, 0.128], ["Ge", 0.625, 0.125, 0.128], ["Ge", 0.875, 0.375, 0.128], ["Ge", 0.625, 0.625, 0.128], ["Ge", 0.875, 0.875, 0.128], ["Ge", 0.009, 0.9913, 0.0882], ["Ge", 0.2442, 0.2595, 0.0865], ["Ge", 0.0004, 0.4994, 0.0871], ["Ge", 0.2595, 0.7409, 0.0904], ["Ge", 0.4999, 0.0083, 0.0844], ["Ge", 0.7602, 0.2364, 0.0883], ["Ge", 0.5138, 0.486, 0.0864], ["Ge", 0.7408, 0.7554, 0.0875], ["Ge", 0.1517, 0.4105, 0.0472], ["Sn", 0.3586, 0.131, 0.0357], ["Ge", 0.1368, 0.8623, 0.0515], ["Sn", 0.3905, 0.6238, 0.0432], ["Ge", 0.6404, 0.3543, 0.047], ["Sn", 0.8996, 0.1231, 0.0398], ["Ge", 0.6377, 0.8888, 0.0445], ["Sn", 0.8557, 0.6184, 0.0418], ["Ge", 0.0271, 0.2864, 0.0101], ["Ge", 0.2478, 0.9562, 0.9998], ["Ge", 0.021, 0.7345, 0.0116], ["Ge", 0.2451, 0.5677, 0.9898], ["Ge", 0.5324, 0.2342, 0.0003], ["Ge", 0.8057, 0.9578, 0.9968], ["Ge", 0.4882, 0.7975, 0.0063], ["Ge", 0.7841, 0.4394, 0.0015], ["Si", 0.5601, 0.32, 0.7793], ["Si", 0.2356, 0.1166, 0.7424], ["Si", 0.3615, 0.5182, 0.6613], ["Si", 0.2063, 0.3163, 0.5471], ["Si", 0.836, 0.2246, 0.886], ["O", 0.3715, 0.3939, 0.6411], ["O", 0.9052, 0.9691, 0.7312], ["O", 0.9192, 0.8958, 0.8537], ["O", 0.2781, 0.436, 0.965], ["Si", 0.4971, 0.5489, 0.7341], ["O", 0.5027, 0.9981, 0.661], ["O", 0.7556, 0.9753, 0.9485], ["O", 0.9197, 0.2917, 0.578], ["O", 0.9156, 0.8802, 0.5339], ["Si", 0.9682, 0.7729, 0.8692], ["O", 0.7322, 0.1786, 0.9136], ["O", 0.7267, 0.6739, 0.576], ["O", 0.5523, 0.8167, 0.7031], ["Si", 0.161, 0.9712, 0.808], ["Si", 0.3288, 0.656, 0.9098], ["O", 0.3814, 0.5977, 0.7545], ["O", 0.3441, 0.6113, 0.6271], ["Si", 0.6354, 0.7826, 0.5787], ["O", 0.2497, 0.5249, 0.6888], ["O", 0.1597, 0.9309, 0.9576], ["Si", 0.517, 0.8594, 0.6598], ["O", 0.2373, 0.8689, 0.8251], ["Si", 0.3389, 0.5124, 0.5058], ["O", 0.539, 0.8334, 0.7825], ["Si", 0.9815, 0.4173, 0.5817], ["O", 0.1703, 0.2921, 0.6529], ["O", 0.7726, 0.1839, 0.6196], ["Si", 0.9702, 0.0205, 0.8658], ["O", 0.9301, 0.8442, 0.4594], ["O", 0.3053, 0.4299, 0.798], ["O", 0.0893, 0.0385, 0.8415], ["O", 0.7618, 0.9102, 0.6771], ["O", 0.8982, 0.4277, 0.4342], ["O", 0.2435, 0.252, 0.7544], ["O", 0.8651, 0.6832, 0.8673], ["Si", 0.1296, 0.5402, 0.7117], ["Si", 0.3015, 0.7439, 0.6257], ["Si", 0.6572, 0.1572, 0.7227], ["Si", 0.5947, 0.4229, 0.9403], ["O", 0.2981, 0.5272, 0.8947], ["O", 0.5698, 0.7695, 0.964], ["Si", 0.1016, 0.5987, 0.4786], ["O", 0.8394, 0.9111, 0.6039], ["Si", 0.122, 0.1702, 0.4797], ["O", 0.7125, 0.496, 0.5249], ["O", 0.3424, 0.3058, 0.9019], ["Si", 0.7294, 0.3603, 0.5132], ["O", 0.2376, 0.1843, 0.4541], ["O", 0.5992, 0.6371, 0.7454], ["O", 0.0608, 0.6522, 0.6966], ["Si", 0.7734, 0.9311, 0.7239], ["O", 0.4829, 0.9115, 0.4571], ["Si", 0.8514, 0.1701, 0.6586], ["O", 0.9157, 0.3733, 0.9902], ["Si", 0.8722, 0.9204, 0.6484], ["O", 0.0198, 0.7926, 0.9131], ["O", 0.1048, 0.4044, 0.5601], ["Si", 0.8067, 0.209, 0.5747], ["O", 0.8276, 0.0843, 0.5533], ["O", 0.9021, 0.5237, 0.566], ["O", 0.6604, 0.3204, 0.4748], ["O", 0.3812, 0.8918, 0.9873], ["Si", 0.4946, 0.0108, 0.8707], ["O", 0.0991, 0.625, 0.987], ["O", 0.0951, 0.223, 0.9686], ["O", 0.9472, 0.8743, 0.9791], ["O", 0.0313, 0.2639, 0.4618], ["O", 0.9563, 0.813, 0.6559], ["O", 0.1078, 0.8735, 0.7055], ["O", 0.7068, 0.2784, 0.5511], ["Si", 0.6656, 0.0789, 0.9377], ["Si", 0.9381, 0.7803, 0.5018], ["O", 0.3601, 0.5912, 0.544], ["Si", 0.0834, 0.253, 0.9226], ["O", 0.1717, 0.1648, 0.8999], ["O", 0.3676, 0.1725, 0.6458], ["O", 0.5591, 0.0309, 0.9121], ["Si", 0.0488, 0.3566, 0.6618], ["O", 0.0541, 0.427, 0.7023], ["Si", 0.2942, 0.282, 0.6311], ["O", 0.3869, 0.8147, 0.6534], ["O", 0.9477, 0.265, 0.6651], ["O", 0.443, 0.249, 0.7886], ["O", 0.7897, 0.3371, 0.8631], ["O", 0.5163, 0.3218, 0.9586], ["O", 0.5997, 0.8166, 0.6236], ["O", 0.3565, 0.7903, 0.506], ["Si", 0.3867, 0.7279, 0.5464], ["O", 0.1511, 0.2055, 0.5244], ["O", 0.5433, 0.5461, 0.9551], ["O", 0.5957, 0.6128, 0.4292], ["O", 0.4634, 0.6796, 0.9007], ["O", 0.6584, 0.2401, 0.7602], ["O", 0.2513, 0.7457, 0.8863], ["O", 0.2679, 0.6443, 0.8175], ["O", 0.2953, 0.3856, 0.5194], ["Si", 0.0436, 0.9627, 0.7343], ["O", 0.9499, 0.2548, 0.9105], ["O", 0.335, 0.0751, 0.7125], ["O", 0.7282, 0.4219, 0.9541], ["O", 0.0368, 0.4804, 0.4913], ["Si", 0.796, 0.5927, 0.545], ["O", 0.6681, 0.7783, 0.8415], ["O", 0.0693, 0.0407, 0.4747], ["O", 0.157, 0.5539, 0.7575], ["O", 0.2562, 0.2408, 0.8333], ["O", 0.1305, 0.3809, 0.9116], ["Si", 0.818, 0.9456, 0.5596], ["O", 0.6789, 0.0258, 0.7372], ["O", 0.6897, 0.8904, 0.5534], ["O", 0.0131, 0.4443, 0.6268], ["O", 0.1721, 0.7621, 0.6411], ["O", 0.5215, 0.7444, 0.5559], ["Si", 0.2898, 0.1986, 0.8767], ["O", 0.1063, 0.0866, 0.7269], ["O", 0.5304, 0.4228, 0.7493], ["Si", 0.0765, 0.7735, 0.6747], ["Si", 0.2764, 0.5563, 0.7819], ["Si", 0.569, 0.8682, 0.8273], ["Si", 0.6765, 0.4167, 0.8558], ["O", 0.9916, 0.0138, 0.9134], ["Si", 0.9593, 0.3783, 0.473], ["Si", 0.2652, 0.4128, 0.9184], ["O", 0.6058, 0.3664, 0.82], ["O", 0.7045, 0.549, 0.8446], ["O", 0.6853, 0.6689, 0.9097], ["O", 0.6122, 0.1136, 0.4414], ["Si", 0.4335, 0.105, 0.6802], ["O", 0.5933, 0.4143, 0.8936], ["O", 0.8652, 0.3397, 0.5041], ["O", 0.0611, 0.7111, 0.5041], ["O", 0.6246, 0.1238, 0.9806], ["O", 0.3097, 0.7848, 0.5809], ["O", 0.923, 0.0492, 0.6557], ["Si", 0.0323, 0.9062, 0.9404], ["O", 0.4558, 0.5165, 0.4804], ["O", 0.8779, 0.1213, 0.8569], ["O", 0.2372, 0.5766, 0.4813], ["O", 0.3829, 0.0947, 0.8717], ["O", 0.7637, 0.1835, 0.6943], ["O", 0.3059, 0.6693, 0.9557], ["O", 0.0668, 0.9198, 0.7781], ["O", 0.5342, 0.1789, 0.7014], ["O", 0.4749, 0.5442, 0.6874], ["O", 0.5928, 0.0093, 0.8348], ["Si", 0.2071, 0.744, 0.8422], ["Si", 0.604, 0.776, 0.7448], ["Si", 0.5644, 0.6681, 0.9324], ["O", 0.0693, 0.7242, 0.8418], ["O", 0.4623, 0.8758, 0.8595], ["Si", 0.311, 0.2923, 0.7939], ["O", 0.2513, 0.0488, 0.7835], ["O", 0.3661, 0.379, 0.4315], ["O", 0.7391, 0.8144, 0.7466], ["Si", 0.7276, 0.6723, 0.8649], ["O", 0.2736, 0.2685, 0.5849], ["O", 0.069, 0.6201, 0.4333], ["O", 0.8423, 0.6776, 0.5097]]}, "definitions": "The barrier for holes is the channel's valence edge less the insulator's, and that for electrons is the insulator's conduction edge less the channel's. By our own rule, the glass's valence edge passes over one filled level for every 20 anions, which in oxides usually puts it 0.2 to 0.7 eV under the highest, and with nitrogen can put it further. Its conduction edge passes over up to as many empty levels that are spread over fewer than ten atoms.", "notes_on_the_results": {"caveats": ["The channel has next to no gap in this calculation, and any that the real one has would lower the barrier for electrons."]}, "run_times": ["r²SCAN and HSE06 on the channel's crystal in our DFT code (8 atoms): 55 s on 16 vCPUs (Intel Xeon).", "melt, quench and vibrations of the glass with PET-MAD, 6 runs (117 atoms): 2,438 to 2,602 s each on 4 vCPUs (AMD EPYC).", "r²SCAN relaxation of the glass in our DFT code, 6 runs (117 atoms): 114 to 294 s each on 16 vCPUs (AMD EPYC, Intel Xeon).", "levels of the glass in our DFT code, once with HSE06 and twice with dielectric-dependent PBE0, 6 runs (117 atoms): 205 to 374 s each on 16 vCPUs (AMD EPYC, Intel Xeon).", "melt and quench of the insulator on the channel with PET-MAD, 10 runs (251 atoms): 525 to 2,206 s each on 16 vCPUs (AMD EPYC, Intel Xeon).", "r²SCAN relaxation of the stack in our DFT code, 10 runs (251 atoms): 273 to 662 s each on 16 vCPUs (AMD EPYC, Intel Xeon)."]}